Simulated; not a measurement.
{"formula": "Ga2PaCl8", "space_group": "C2/m", "property": "effective masses", "method": {"name": "r²SCAN+rVV10 without spin–orbit coupling or phonons, as the bare bands' conductivity masses, averaged over each edge's carriers at 300 K", "program": "The DFT code and BoltzTraP2 26.3.1"}, "notes": ["A carrier's mass is the harmonic mean over directions.", "The distance to the next band is the least at one k-point, among the states within 0.1 eV of the edge.", "A density-of-states mass is that of one band with both spins which would hold as many carriers.", "The moments are held in their order, which a real crystal may have lost at 300 K. Another order, even of nearly the same energy, can halve or double a heavy mass.", "Values are capped at 50 mₑ. A heavier mass is only rough, and the interpolation's noise can make it far too light.", "In reality an actinide's 5f bands are much changed by spin–orbit coupling and by correlation, which are left out, so the figures for any edge that is made of them are only a rough guide.", "Coordinates of k are in the reciprocal axes of the conventional cell.", "The remaining notes are on the crystal's structure and ground state.", "Few compounds of Pa have been made, so a missing competing phase is likelier than usual.", "A partly filled 5f shell has several states in r²SCAN, and a calculation can end in one that is up to 0.1 eV per atom above the lowest, with another gap and another ranking of the magnetic orders.", "r²SCAN puts the filled 5f levels of protactinium too high and the empty ones too low, so the real gap may be much wider than r²SCAN's, as it was by 1.5 to 2 eV in our tests of three dioxides.", "With spin–orbit coupling a gap in r²SCAN+rVV10 is usually too narrow, so it needn't be nearer the real one than the gap without.", "r²SCAN+rVV10 can choose the wrong magnetic order, or give one to a crystal that really has none."], "caution": "Some of these results are doubtful; see the notes after them.", "values": {"electron_mass_mₑ": 12, "electron_masses_by_direction_mₑ": {"along c": 4.2, "normal to the bc plane": "over 50", "along b": "over 50"}, "electron_density_of_states_mass_mₑ": 11, "effective_density_of_conduction_states_at_300_K_per_cm3": 9.7e+20, "conduction_bottom_at": "near k = (0.56, 0, 0.07)", "distance_to_the_next_conduction_band_of_its_spin_eV": 0.12, "distance_to_the_conduction_bottom_of_the_other_spin_eV": 0.45, "hole_mass_mₑ": "over 50", "hole_masses_by_direction_mₑ": {"along b": "over 50", "along a": "over 50", "normal to the ab plane": "over 50"}, "hole_density_of_states_mass_mₑ": 22, "effective_density_of_valence_states_at_300_K_per_cm3": 2.5e+21, "valence_top_at": "zone-boundary point k = (0.5, 0.5, −0.5)", "distance_to_the_next_valence_band_of_its_spin_eV": 2.12, "distance_to_the_valence_top_of_the_other_spin_eV": 2.12}, "structure": {"cell": {"a": 9.221, "b": 7.212, "c": 9.222, "beta": 97.03}, "sites": [["Ga", "4i", 0.0823, 0, 0.4083], ["Pa", "2a", 0, 0, 0], ["Cl", "4i", 0.2778, 0, 1.0026], ["Cl", "4i", 0.316, 0, 0.458], ["Cl", "8j", 0.0285, 0.2338, 0.2363]], "relaxed_in": "r²SCAN+rVV10", "starting_structure": "a calculated one from the Alexandria database"}, "ground_state": {"method": "r²SCAN+rVV10", "program": "dft", "energy_above_hull_meV_per_atom": 46, "magnetic_order": "ferromagnetic", "kind_of_order_is_decided_in_this_method": false}, "notes_on_the_results": {"notes": ["The conduction band comes within 0.02 eV of its bottom at the zone-boundary point k = (0.5, 0.5, 0) too.", "Electrons, whose edge lies at a point near k = (0.56, 0, 0.07): 4.15 mₑ along c, 72 normal to the bc plane and 170 along b, with a harmonic mean of 11.5. Their band comes within 0.02 eV of that edge at the zone-boundary point k = (0.5, 0.5, 0), where the gap counts as direct. Their density-of-states mass, that of one band with both spins which would hold as many carriers as all their valleys do, is 11.4 mₑ. At the edge's own wavevector, the next band of its spin lies 0.30 eV higher. Among the states within 0.1 eV of the edge, that vertical distance falls to about 0.12 eV. The other spin's edge lies about 0.45 eV higher.", "The valence band comes within 0.02 eV of its top at the zone-boundary point k = (0.5, 0.5, 0) too.", "Holes, whose edge lies at the zone-boundary point k = (0.5, 0.5, −0.5): 130 mₑ along b, 1300 along a and 25000 normal to the ab plane, with a harmonic mean of 360. Their band comes within 0.02 eV of that edge at the zone-boundary point k = (0.5, 0.5, 0), where the gap counts as direct. Their density-of-states mass, that of one band with both spins which would hold as many carriers as all their valleys do, is 21.5 mₑ. At the edge's own wavevector, the next band of its spin lies 2.14 eV lower. Among the states within 0.1 eV of the edge, that vertical distance falls to about 2.12 eV. The other spin's edge lies about 2.12 eV lower.", "HSE06 puts the conduction bottom at zone-boundary point k = (0.5, 0.5, −0.5), so the electrons' masses may differ from these.", "The gap of these bands, 1.08 eV, is well under HSE06's, 3.07, so their edges may be other states than the real ones, or have other shapes.", "The remaining notes are on the crystal's structure and ground state.", "The ground state's moments on protactinium are the spins alone, without the orbital moments that spin–orbit coupling brings. The real moments on protactinium, and their order, may be quite different, or they may vanish.", "The magnetic order is undecided, since the lowest states are too close to rank with confidence."], "on_the_method": {"known_error": "We have no test on magnets or on bands as narrow as its electrons' and holes', whose masses depend strongly on the functional, and whose real carriers often hop as small polarons."}}, "run_times": {"this_property": ["r²SCAN+rVV10 single point with band energies, 5 runs (11 atoms, 128 k-points, spin-polarised): from 16 s (bands at 2 k-points) to 63 s (bands at 320 k-points) on 16 vCPUs (Intel Xeon), summing to 3.0 min.", "BoltzTraP2, band interpolation and Boltzmann transport (11 atoms, 6 bands, 315 irreducible k-points): 4 s on 4 vCPUs (AMD EPYC).", "Together these used 49 vCPU-minutes."]}}